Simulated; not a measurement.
{"formula": "CaSnB12", "space_group": "Fm-3m", "property": "band gap", "method": {"name": "HSE06, without phonons or spin–orbit coupling, but for the values that name the coupling", "program": "dft", "known_error": "In our tests on 27 semiconductors to which it gave under 1 eV, HSE06 missed the measured gap by 0.2 eV on average."}, "notes": ["The change that spin–orbit coupling makes to the gap is from HSE06 made self-consistent with it."], "structure": {"cell": {"a": 8.333}, "sites": [["Ca", "4a", 0, 0, 0], ["Sn", "4b", 0.5, 0.5, 0.5], ["B", "48g", 0.1011, 0.25, 0.25]], "relaxed_in": "r²SCAN", "starting_structure": "a calculated one from the Alexandria database"}, "values": {"band_gap_eV": 0.89, "gap_type": "direct", "valence_top_at": "X", "conduction_bottom_at": "X", "least_direct_gap_eV": 0.89, "band_gap_with_spin_orbit_eV": 0.89, "least_direct_gap_with_spin_orbit_eV": 0.89}, "ground_state": {"method": "r²SCAN", "program": "dft", "energy_above_hull_meV_per_atom": 104, "band_gap_eV": 0.49, "band_gap_with_spin_orbit_eV": 0.49, "magnetic_order": "none"}, "run_times": {"this_property": ["HSE06 single point with band energies, 2 runs (14 atoms, bands at 1 k-point): 7 s (3×3×3 k-mesh) and 10 s (5×5×5 k-mesh) on 16 vCPUs (AMD EPYC).", "HSE06+SOC single point with band energies (14 atoms, 3×3×3 k-mesh, bands at 1 k-point): 19 s on 16 vCPUs (AMD EPYC).", "Together these used 9.6 vCPU-minutes."]}}